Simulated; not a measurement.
{"formula": "Au6Sn2Ge", "space_group": "C2/m", "property": "Mössbauer parameters", "of": {"nucleus": "197Au"}, "method": {"name": "r²SCAN", "program": "dft", "known_error": "Those of linear gold(I) were 11 to 38% too small, and those of square-planar gold(III) up to 1.9 mm/s off, most of all where the measured one is near zero."}, "notes": ["Spin–orbit coupling is left out, which can move the gradients at and beside Au and Sn. In our tests it moved some heavy elements' by next to nothing, and Bi's in Bi₂Se₃ by over half.", "The line was fitted to shifts from −1.47 to +2.45 mm/s, so one outside that range may be further off."], "structure": {"cell": {"a": 17.063, "b": 3.73, "c": 6.351, "beta": 110}, "sites": [["Au", "4i", 0.1103, 0, 0.8166], ["Au", "4i", 0.2621, 0, 0.1863], ["Au", "4i", 0.471, 0, 0.6818], ["Sn", "4i", 0.1614, 0, 0.4442], ["Ge", "2a", 0, 0, 0]], "relaxed_in": "r²SCAN", "starting_structure": "a calculated one from the Alexandria database"}, "values": {"sites": {"Au1": {"isomer_shift_mm_per_s": null, "quadrupole_splitting_mm_per_s": -1.68, "Vzz_1e21_V_per_m2": -15.8, "asymmetry": 0.06, "Vzz_axis": "along a"}, "Au2": {"isomer_shift_mm_per_s": null, "quadrupole_splitting_mm_per_s": -0.43, "Vzz_1e21_V_per_m2": -4.05, "asymmetry": 0.03, "Vzz_axis": "towards a neighbouring Sn"}, "Au3": {"isomer_shift_mm_per_s": null, "quadrupole_splitting_mm_per_s": -0.72, "Vzz_1e21_V_per_m2": -6.75, "asymmetry": 0.19, "Vzz_axis": "along a"}}}, "ground_state": {"method": "r²SCAN", "program": "dft", "energy_above_hull_meV_per_atom": 110, "magnetic_order": "none"}, "notes_on_the_results": {"notes": ["The parameters are for atoms at rest. Velocities are for the γ ray of 77.3 keV. The splitting has the sign of eQVzz, for the ground level's tabulated quadrupole moment Q of +547 mb (Stone, IAEA, INDC(NDS)-0833, 2021). A site's number counts its element's sites in the structure's order.", "At Au1 the isomer shift comes out as +1.85 mm/s.", "At Au2 the isomer shift comes out as +1.51 mm/s.", "At Au3 the isomer shift comes out as +3.12 mm/s.", "By Löwdin's projections in the DFT code, Au1's d orbitals hold 9.71 electrons, and dxy + dx²−y² − (dxz + dyz)/2 − dz² is +0.08, with z along the axis of Vzz; Au2's d orbitals hold 9.71 electrons, and dxy + dx²−y² − (dxz + dyz)/2 − dz² is +0.04, with z along the axis of Vzz; Au3's d orbitals hold 9.65 electrons, and dxy + dx²−y² − (dxz + dyz)/2 − dz² is −0.01, with z along the axis of Vzz. These counts move charge from anions to cations, so they compare only between sites with like neighbours, and to about 0.03 electron. A positive imbalance makes Vzz more positive, but uneven p orbitals, which aren't counted, often outweigh it.", "The isomer shift is against a source in Pt, from the density at the nucleus by a straight line that is fitted to the measured shifts of 12 sites. It misses those by nearly a fifth of their range, so the shift isn't given as a value."]}, "run_times": {"this_property": ["r²SCAN single point with electric field gradients (9 atoms, 2,496 k-points): 2.7 min on 16 vCPUs (Intel Xeon).", "r²SCAN single point with electric field gradients on a coarser k-mesh as a check (9 atoms, 1,080 k-points): 3.2 min on 4 vCPUs (Intel Xeon).", "r²SCAN single point (9 atoms, 480 k-points): 18 s on 16 vCPUs (Intel Xeon).", "Together these used 61 vCPU-minutes."]}}